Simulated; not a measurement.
{"material": "amorphous SiO₂/largely crystalline HfO₂ with an oxide layer of 75% Ti and 25% Li", "family": "dipole layers between amorphous silica and largely crystalline hafnia", "design": {"dopant": "Li", "codopant": "Ti", "share": 75}, "added_cations_1e14_per_cm2": {"Li": 1.81, "Ti": 5.44}, "method": "Learned potentials made this structure. NEP89 quenched the two films, and PET-MAD relaxed them, and then, with every mass set to 25 u, melted the middle of the stack at 5000 K, held it at 3200 K for 4.5 ps, cooled it to 1400 K in 9 ps and then to 100 K, and relaxed it. r²SCAN at 500 eV (PAW, Γ point, dipole correction) then relaxed it for up to 12 steps, towards 0.12 eV/Å. Atoms tagged 0 stayed where the potentials put them, and those tagged 2 moved as one body. The undoped stacks' and crystalline oxides' values were calculated beforehand in the DFT code, with the same PAW files. A threshold shift is the vacuum step of a blank, which is the same stack with a layer of HfO₂, less this stack's.", "check_against_measurements": "This method missed its check: for six elements, differences between mean shifts were 0.32 V off, where 0.25 was allowed and predicting no change gives 0.44. That supports a large change's direction, and not its size. The other quantities are unchecked. No measured shift was compared for Li. Measured with Ti alone, in other stacks: about +0.25 V for 1 nm of its oxide (Maeng et al., Applied Physics Letters 96, 082905, 2010).", "limits": "There is no silicon channel, gate metal or fixed charge, and the layer was put at the interface by hand. The potentials have no explicit long-range electrostatics. PET-MAD's energies favour large dipoles more than r²SCAN's do, so it probably exaggerates differences between layers. The slab's free faces can set its gap. The melt's height is fixed by an assumed volume for each oxide, which the added thickness mostly repeats.", "note": "This is one small glass. Its step scatters from glass to glass by 0.6 to 1.2 V, depending on the layer, so only the mean of many is a prediction. A state's shares are as the DFT code divides it among the atoms, and another division would give other shares.", "zero_of_the_shifts": "The blank only adds HfO₂ to HfO₂, which should shift nothing, yet its vacuum step lies 0.26 ± 0.05 V from that of the stack with no layer, for an unknown cause. So the zero of these shifts is unsure by about that much, and those from the blank were mostly more negative than the measured ones.", "threshold_shift_of_all_cells_V": {"mean": -0.454, "standard_error": 0.077, "cells": 128, "mean_from_the_stack_with_no_layer": -0.189}, "r2SCAN": {"vacuum_step_hafnia_less_silica_eV": -0.458, "slab_gap_eV": 2.987, "highest_filled_state_shares": {"O": 0.95, "Si": 0.0, "Hf": 0.05, "Ti": 0.0, "Li": 0.0}, "lowest_empty_state_shares": {"O": 0.18, "Si": 0.01, "Hf": 0.02, "Ti": 0.79, "Li": 0.0}, "threshold_shift_V": -0.089, "largest_force_left_eV_per_angstrom": 0.077, "dopants": {"Li": {"effective_coordination_number": 3.34, "oxygen_bond_angstrom": 1.944, "share_of_its_oxygens_on_Si": 0.75, "share_of_its_oxygens_on_Hf": 0.38}, "Ti": {"effective_coordination_number": 4.24, "oxygen_bond_angstrom": 1.855, "share_of_its_oxygens_on_Si": 0.23, "share_of_its_oxygens_on_Hf": 0.68}}, "Si_O_Si_bridges": 44, "oxygens_on_one_Si": 8, "O_O_bonds": 0}, "structure_from_the_learned_potentials": {"cell_angstrom": [10.5, 10.5, 29.0], "elements": "O O Si Si O O O O O Si O O O Si Si Si O O Si O Si O O Si O Si O Si O O O O O O O Si Si O Si O Si Si Si O O O Si Si O Si O O O O Si O O Si O O O O O O Si O O O O O Si O Hf O O O O Hf Hf Hf O O O O O Hf O Hf O Hf O O O O Hf Hf O O Hf O O O Hf Hf Hf O O O O Hf O O Hf O O Hf Hf O O O O O O O O Hf O Hf O O O O Hf O O O Hf Hf O Hf O O Hf O O O O Ti O O Ti O Ti Ti O O O Li Li Ti O O O O Ti", "tags": "010111000101001111101011001110110110000000100001010000011011101101010011221212221111212121112222121211121222112221121122122111121112122122211212111111111111111111111", "positions_angstrom": [[4.548, 9.423, 6.536], [9.846, 3.464, 9.62], [1.286, 8.733, 9.145], [0.458, 2.362, 10.064], [4.012, 1.806, 13.692], [3.671, 0.968, 10.999], [8.358, 1.677, 8.706], [8.595, 7.397, 7.999], [8.01, 4.345, 7.811], [4.011, 6.384, 10.49], [7.079, 8.586, 6.046], [0.006, 1.18, 11.101], [4.397, 6.359, 8.923], [4.321, 5.8, 7.426], [4.929, 8.636, 11.957], [3.54, 0.732, 12.611], [8.736, 8.976, 10.017], [7.356, 5.703, 12.667], [8.538, 6.67, 12.17], [0.946, 1.65, 8.688], [9.33, 7.528, 9.438], [2.76, 8.645, 8.457], [5.956, 1.504, 9.939], [2.087, 4.383, 14.454], [8.089, 6.135, 5.82], [7.242, 4.876, 6.467], [6.097, 9.024, 10.867], [4.409, 2.017, 10.031], [4.288, 9.821, 12.816], [6.336, 0.711, 5.564], [3.798, 7.891, 11.05], [2.623, 5.551, 10.621], [6.229, 2.314, 7.603], [5.526, 7.653, 13.087], [2.725, 4.431, 12.952], [0.662, 1.818, 7.077], [0.393, 9.435, 6.47], [3.767, 2.085, 8.538], [6.037, 2.273, 6.006], [2.039, 2.406, 6.501], [8.977, 3.139, 8.275], [6.831, 1.205, 8.604], [0.814, 10.389, 11.715], [0.237, 0.528, 6.171], [6.647, 10.227, 7.983], [4.456, 2.57, 5.865], [3.451, 2.866, 7.12], [7.658, 9.292, 11.211], [1.895, 8.942, 6.028], [2.774, 4.128, 11.373], [9.952, 2.892, 6.992], [6.951, 3.549, 5.494], [3.434, 4.455, 7.403], [9.718, 8.455, 5.877], [8.378, 7.651, 6.412], [4.124, 3.425, 10.783], [1.526, 3.156, 10.99], [3.227, 8.516, 6.883], [10.419, 9.459, 12.659], [9.8, 6.497, 13.146], [1.903, 0.55, 12.738], [3.613, 6.975, 6.556], [0.484, 0.698, 16.535], [5.067, 5.7, 11.528], [6.135, 9.835, 6.485], [8.852, 6.469, 10.58], [0.512, 7.299, 9.321], [1.22, 8.547, 14.997], [0.296, 9.447, 8.083], [5.799, 5.492, 6.86], [5.787, 6.05, 12.972], [1.442, 9.522, 10.526], [1.52, 0.037, 21.976], [5.354, 8.791, 21.497], [8.895, 5.126, 18.287], [0.151, 0.041, 23.449], [3.413, 6.962, 15.894], [9.357, 1.787, 23.076], [1.519, 7.037, 21.975], [9.357, 8.785, 23.079], [1.32, 4.008, 19.722], [6.978, 8.718, 17.666], [3.293, 0.124, 15.784], [6.234, 5.788, 17.414], [5.4, 7.04, 23.455], [2.537, 3.765, 18.018], [8.211, 0.037, 23.505], [5.286, 5.4, 19.277], [2.632, 1.787, 21.693], [0.182, 5.608, 19.267], [1.115, 3.109, 14.482], [4.155, 2.428, 17.218], [0.152, 7.04, 23.45], [8.211, 3.538, 23.503], [4.104, 8.786, 23.08], [6.768, 7.037, 21.981], [8.269, 2.22, 16.99], [0.104, 5.293, 21.492], [7.413, 0.243, 17.031], [7.88, 1.787, 21.693], [3.884, 10.148, 19.686], [7.84, 6.685, 15.464], [10.03, 2.555, 15.671], [1.519, 3.537, 21.976], [5.686, 8.998, 19.288], [8.211, 7.036, 23.506], [5.4, 0.039, 23.454], [7.88, 5.288, 21.692], [9.626, 1.464, 14.006], [4.328, 1.64, 19.185], [7.882, 8.786, 21.693], [5.4, 3.539, 23.455], [4.104, 5.287, 23.081], [1.432, 5.68, 17.672], [9.368, 2.658, 19.403], [4.104, 1.786, 23.082], [8.826, 10.254, 13.659], [6.586, 7.058, 19.838], [0.105, 8.792, 21.493], [5.354, 5.292, 21.498], [6.698, 3.784, 19.597], [0.151, 3.538, 23.448], [2.959, 3.538, 23.503], [6.058, 0.977, 15.637], [8.243, 9.854, 15.45], [7.938, 6.929, 17.461], [2.336, 1.71, 18.767], [6.769, 0.036, 21.982], [9.318, 7.543, 19.049], [9.187, 4.283, 15.26], [4.162, 7.568, 19.13], [2.959, 0.037, 23.504], [2.525, 8.689, 19.326], [0.104, 1.792, 21.491], [2.633, 8.788, 21.689], [0.648, 3.08, 17.293], [9.356, 5.287, 23.078], [6.768, 3.538, 21.981], [5.353, 1.792, 21.497], [0.328, 1.427, 18.59], [0.888, 10.202, 19.747], [2.958, 7.037, 23.503], [9.254, 9.303, 19.828], [2.632, 5.288, 21.691], [1.835, 8.654, 17.457], [8.071, 8.23, 12.407], [10.061, 6.951, 16.472], [4.419, 1.545, 15.573], [7.292, 10.125, 19.993], [5.745, 0.486, 18.253], [9.411, 6.01, 14.98], [7.797, 0.179, 11.996], [8.149, 3.438, 18.478], [1.684, 9.898, 16.079], [9.211, 0.053, 18.297], [1.398, 7.12, 19.935], [3.207, 4.236, 15.623], [0.727, 7.793, 13.343], [0.636, 2.156, 12.995], [1.494, 6.971, 16.262], [1.212, 5.747, 14.791], [4.042, 3.611, 19.602], [5.316, 5.382, 14.345], [3.936, 5.225, 17.805], [4.551, 5.648, 16.068]]}, "structure_after_r2SCAN": {"cell_angstrom": [10.5, 10.5, 29.0], "elements": "O O Si Si O O O O O Si O O O Si Si Si O O Si O Si O O Si O Si O Si O O O O O O O Si Si O Si O Si Si Si O O O Si Si O Si O O O O Si O O Si O O O O O O Si O O O O O Si O Hf O O O O Hf Hf Hf O O O O O Hf O Hf O Hf O O O O Hf Hf O O Hf O O O Hf Hf Hf O O O O Hf O O Hf O O Hf Hf O O O O O O O O Hf O Hf O O O O Hf O O O Hf Hf O Hf O O Hf O O O O Ti O O Ti O Ti Ti O O O Li Li Ti O O O O Ti", "tags": "010111000101001111101011001110110110000000100001010000011011101101010011221212221111212121112222121211121222112221121122122111121112122122211212111111111111111111111", "positions_angstrom": [[4.548, 9.423, 6.536], [9.846, 3.437, 9.63], [1.286, 8.733, 9.145], [0.443, 2.317, 10.073], [4.178, 1.588, 13.684], [3.698, 0.857, 10.979], [8.358, 1.677, 8.706], [8.595, 7.397, 7.999], [8.01, 4.345, 7.811], [4.01, 6.279, 10.482], [7.079, 8.586, 6.046], [0.01, 1.12, 11.106], [4.397, 6.359, 8.923], [4.321, 5.8, 7.426], [4.933, 8.438, 11.978], [3.594, 0.581, 12.589], [8.733, 8.91, 10.024], [7.412, 5.544, 12.562], [8.594, 6.528, 12.116], [0.946, 1.65, 8.688], [9.337, 7.488, 9.432], [2.76, 8.645, 8.457], [5.965, 1.454, 9.937], [2.237, 4.135, 14.393], [8.089, 6.135, 5.82], [7.242, 4.876, 6.467], [6.088, 8.785, 10.86], [4.414, 1.927, 10.022], [4.32, 9.661, 12.792], [6.336, 0.711, 5.564], [3.742, 7.745, 11.109], [2.636, 5.422, 10.584], [6.229, 2.314, 7.603], [5.536, 7.446, 13.1], [2.898, 4.268, 12.918], [0.662, 1.818, 7.077], [0.393, 9.435, 6.47], [3.767, 2.085, 8.538], [6.037, 2.273, 6.006], [2.039, 2.406, 6.501], [8.977, 3.139, 8.275], [6.831, 1.205, 8.604], [0.827, 10.328, 11.73], [0.237, 0.528, 6.171], [6.647, 10.227, 7.983], [4.456, 2.57, 5.865], [3.451, 2.866, 7.12], [7.63, 9.142, 11.212], [1.895, 8.942, 6.028], [2.813, 4.012, 11.348], [9.952, 2.892, 6.992], [6.951, 3.549, 5.494], [3.434, 4.455, 7.403], [9.718, 8.455, 5.877], [8.378, 7.651, 6.412], [4.158, 3.324, 10.768], [1.531, 3.07, 11.008], [3.227, 8.516, 6.883], [10.433, 9.354, 12.626], [9.897, 6.312, 13.025], [1.955, 0.448, 12.733], [3.613, 6.975, 6.556], [0.775, 0.389, 16.386], [5.122, 5.585, 11.44], [6.135, 9.835, 6.485], [8.869, 6.376, 10.512], [0.512, 7.299, 9.321], [1.489, 8.257, 14.844], [0.296, 9.447, 8.083], [5.799, 5.492, 6.86], [5.848, 5.852, 12.901], [1.469, 9.509, 10.518], [1.834, -0.363, 21.8], [5.669, 8.391, 21.321], [9.174, 4.776, 18.152], [0.466, -0.36, 23.273], [3.64, 6.662, 15.811], [9.671, 1.386, 22.9], [1.834, 6.637, 21.799], [9.671, 8.385, 22.903], [1.655, 3.613, 19.544], [7.247, 8.346, 17.512], [3.639, -0.293, 15.698], [6.479, 5.386, 17.282], [5.714, 6.64, 23.279], [2.834, 3.382, 17.805], [8.526, -0.364, 23.328], [5.561, 5.004, 19.123], [2.946, 1.387, 21.516], [0.481, 5.189, 19.123], [1.282, 2.856, 14.363], [4.498, 2.091, 16.996], [0.467, 6.639, 23.273], [8.526, 3.137, 23.327], [4.419, 8.385, 22.904], [7.083, 6.637, 21.805], [8.545, 1.863, 16.884], [0.419, 4.892, 21.316], [7.732, -0.144, 16.939], [8.194, 1.387, 21.516], [4.176, 9.766, 19.528], [8.026, 6.366, 15.359], [10.236, 2.276, 15.586], [1.834, 3.137, 21.799], [5.963, 8.611, 19.126], [8.526, 6.636, 23.33], [5.715, -0.362, 23.277], [8.195, 4.888, 21.516], [9.7, 1.277, 13.915], [4.619, 1.246, 19.006], [8.197, 8.386, 21.517], [5.715, 3.138, 23.279], [4.418, 4.886, 22.905], [1.654, 5.348, 17.491], [9.686, 2.349, 19.27], [4.419, 1.385, 22.906], [8.821, 10.102, 13.626], [6.895, 6.662, 19.646], [0.42, 8.391, 21.316], [5.668, 4.891, 21.322], [6.997, 3.388, 19.473], [0.466, 3.138, 23.271], [3.274, 3.138, 23.327], [6.469, 0.568, 15.395], [8.616, 9.453, 15.416], [8.188, 6.556, 17.368], [2.651, 1.331, 18.532], [7.084, -0.364, 21.805], [9.611, 7.188, 18.913], [9.405, 4.005, 15.183], [4.447, 7.202, 18.971], [3.274, -0.364, 23.328], [2.806, 8.308, 19.17], [0.419, 1.392, 21.314], [2.948, 8.387, 21.513], [0.903, 2.755, 17.174], [9.67, 4.886, 22.901], [7.082, 3.137, 21.805], [5.668, 1.392, 21.321], [0.628, 1.075, 18.457], [1.214, 9.832, 19.594], [3.273, 6.636, 23.326], [9.571, 8.924, 19.693], [2.946, 4.887, 21.514], [2.059, 8.315, 17.317], [8.111, 8.079, 12.39], [10.255, 6.682, 16.351], [4.785, 1.104, 15.452], [7.574, 9.738, 19.807], [6.003, 0.104, 18.04], [9.602, 5.737, 14.861], [7.711, 0.028, 11.987], [8.433, 3.088, 18.353], [1.963, 9.576, 15.939], [9.525, -0.291, 18.184], [1.703, 6.714, 19.763], [3.325, 3.979, 15.583], [0.808, 7.644, 13.221], [0.593, 2.114, 12.868], [1.684, 6.67, 16.155], [1.358, 5.498, 14.666], [4.368, 3.205, 19.4], [5.43, 5.068, 14.222], [4.145, 4.919, 17.718], [4.747, 5.34, 15.982]]}, "run_times": ["melt and quench of 2 cells with the learned potential PET-MAD, 64 runs (165 atoms): 2,270 to 5,485 s each on 4 vCPUs (AMD EPYC, Intel Xeon).", "r²SCAN relaxation, 128 runs (165 atoms): 124 to 843 s each on 16 vCPUs (AMD EPYC, Intel Xeon).", "HSE06 single point, 4 runs (165 atoms): 485 to 1,230 s each on 16 vCPUs (AMD EPYC, Intel Xeon)."]}